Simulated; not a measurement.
{"formula": "CuCNH2S2", "space_group": "P2_12_12_1", "property": "infrared spectrum", "method": {"name": "r²SCAN, from the harmonic vibrations at Γ and the Born charges", "program": "dft", "known_error": "In our tests of r²SCAN on 200 measured infrared and Raman lines of 41 crystals, half of the frequencies were within 1.6% and nine in ten within 7%, soft ones worst, but no intensity was compared with a measurement."}, "notes": ["By symmetry, the optical modes are 21A, seen in Raman spectra alone; and 20B1 + 20B2 + 20B3, seen in both Raman and infrared spectra.", "Only a few kinds of bond are examined in naming a mode's motion, so it may also stretch others.", "The lines are at their harmonic, transverse frequencies. Stability away from Γ wasn't calculated. Intensities are areas, averaged over directions and for a mole of the formula as it's written. A relative one has the largest as 100, and is null where symmetry forbids the line. Brackets give the direction of the field that is absorbed. Only the main shares of the kinetic energy are given.", "Harmonic stretches of bonds to H lie several per cent above the real ones.", "The remaining notes are on the crystal's structure and ground state.", "r²SCAN puts Cu's and Ag's filled d levels too high, so such a compound's gap is typically 0.6 to 1.1 eV too narrow, and can close."], "values": {"infrared_active_lines": 60, "strongest_line_cm-1": 3391, "its_intensity_km_per_mol": 1004, "total_intensity_km_per_mol": 4378, "highest_polar_longitudinal_frequency_cm-1": 3532, "lines": [{"frequency_cm-1": 48, "symmetry": "A", "relative_intensity": null, "raman_active": true, "kinetic_energy": "Cu 51%, S 38%"}, {"frequency_cm-1": 66, "symmetry": "B1 (∥ c)", "relative_intensity": 0, "raman_active": true, "kinetic_energy": "S 39%, N 26%, Cu 26%"}, {"frequency_cm-1": 71, "symmetry": "A", "relative_intensity": null, "raman_active": true, "kinetic_energy": "S 41%, N 26%, Cu 17%", "motion": "shifts CH₂NS₂ groups"}, {"frequency_cm-1": 79, "symmetry": "B2 (∥ b)", "relative_intensity": 0, "raman_active": true, "kinetic_energy": "Cu 37%, S 28%, N 26%"}, {"frequency_cm-1": 88, "symmetry": "B2 (∥ b)", "relative_intensity": 0, "raman_active": true, "kinetic_energy": "Cu 46%, N 23%, S 21%"}, {"frequency_cm-1": 91, "symmetry": "A", "relative_intensity": null, "raman_active": true, "kinetic_energy": "Cu 50%, S 32%"}, {"frequency_cm-1": 96, "symmetry": "B1 (∥ c)", "relative_intensity": 0, "raman_active": true, "kinetic_energy": "Cu 64%, S 27%"}, {"frequency_cm-1": 100, "symmetry": "B3 (∥ a)", "relative_intensity": 0, "raman_active": true, "kinetic_energy": "Cu 85%"}, {"frequency_cm-1": 107, "symmetry": "B3 (∥ a)", "relative_intensity": 0, "raman_active": true, "kinetic_energy": "Cu 45%, S 43%"}, {"frequency_cm-1": 112, "symmetry": "A", "relative_intensity": null, "raman_active": true, "kinetic_energy": "Cu 74%, S 16%"}, {"frequency_cm-1": 120, "symmetry": "B2 (∥ b)", "relative_intensity": 1, "raman_active": true, "kinetic_energy": "Cu 65%, S 27%"}, {"frequency_cm-1": 127, "symmetry": "B3 (∥ a)", "relative_intensity": 0, "raman_active": true, "kinetic_energy": "N 49%, Cu 25%", "motion": "turns CH₂NS₂ groups"}, {"frequency_cm-1": 127, "symmetry": "B2 (∥ b)", "relative_intensity": 0, "raman_active": true, "kinetic_energy": "S 52%, Cu 32%"}, {"frequency_cm-1": 131, "symmetry": "A", "relative_intensity": null, "raman_active": true, "kinetic_energy": "Cu 44%, S 26%, N 23%"}, {"frequency_cm-1": 139, "symmetry": "B1 (∥ c)", "relative_intensity": 0, "raman_active": true, "kinetic_energy": "Cu 59%, S 31%"}, {"frequency_cm-1": 145, "symmetry": "B1 (∥ c)", "relative_intensity": 0, "raman_active": true, "kinetic_energy": "N 42%, Cu 32%"}, {"frequency_cm-1": 152, "symmetry": "B3 (∥ a)", "relative_intensity": 0, "raman_active": true, "kinetic_energy": "Cu 45%, S 38%"}, {"frequency_cm-1": 156, "symmetry": "B1 (∥ c)", "relative_intensity": 0, "raman_active": true, "kinetic_energy": "S 51%, N 21%, Cu 18%"}, {"frequency_cm-1": 162, "symmetry": "B3 (∥ a)", "relative_intensity": 0, "raman_active": true, "kinetic_energy": "S 62%, N 23%", "motion": "turns CH₂NS₂ groups"}, {"frequency_cm-1": 164, "symmetry": "A", "relative_intensity": null, "raman_active": true, "kinetic_energy": "S 46%, N 31%", "motion": "turns CH₂NS₂ groups"}, {"frequency_cm-1": 184, "symmetry": "B2 (∥ b)", "relative_intensity": 1, "raman_active": true, "kinetic_energy": "S 47%, N 31%", "motion": "turns CH₂NS₂ groups"}, {"frequency_cm-1": 195, "symmetry": "B3 (∥ a)", "relative_intensity": 0, "raman_active": true, "kinetic_energy": "S 43%, Cu 35%", "motion": "stretches Cu–S"}, {"frequency_cm-1": 196, "symmetry": "A", "relative_intensity": null, "raman_active": true, "kinetic_energy": "S 64%, Cu 20%", "motion": "stretches Cu–S"}, {"frequency_cm-1": 202, "symmetry": "B2 (∥ b)", "relative_intensity": 0, "raman_active": true, "kinetic_energy": "S 49%, Cu 35%", "motion": "shifts CH₂NS₂ groups"}, {"frequency_cm-1": 203, "symmetry": "B1 (∥ c)", "relative_intensity": 0, "raman_active": true, "kinetic_energy": "S 61%, Cu 30%", "motion": "stretches Cu–S"}, {"frequency_cm-1": 215, "symmetry": "B1 (∥ c)", "relative_intensity": 0, "raman_active": true, "kinetic_energy": "S 53%, Cu 26%", "motion": "shifts CH₂NS₂ groups"}, {"frequency_cm-1": 216, "symmetry": "B2 (∥ b)", "relative_intensity": 0, "raman_active": true, "kinetic_energy": "S 54%, Cu 15%", "motion": "shifts CH₂NS₂ groups"}, {"frequency_cm-1": 226, "symmetry": "B3 (∥ a)", "relative_intensity": 1, "raman_active": true, "kinetic_energy": "S 55%, N 20%", "motion": "shifts CH₂NS₂ groups"}, {"frequency_cm-1": 227, "symmetry": "A", "relative_intensity": null, "raman_active": true, "kinetic_energy": "S 58%, Cu 15%", "motion": "stretches Cu–S"}, {"frequency_cm-1": 254, "symmetry": "B3 (∥ a)", "relative_intensity": 0, "raman_active": true, "kinetic_energy": "S 84%", "motion": "turns CH₂NS₂ groups"}, {"frequency_cm-1": 263, "symmetry": "B2 (∥ b)", "relative_intensity": 2, "raman_active": true, "kinetic_energy": "S 72%", "motion": "turns CH₂NS₂ groups"}, {"frequency_cm-1": 270, "symmetry": "A", "relative_intensity": null, "raman_active": true, "kinetic_energy": "S 73%", "motion": "turns CH₂NS₂ groups"}, {"frequency_cm-1": 272, "symmetry": "B1 (∥ c)", "relative_intensity": 0, "raman_active": true, "kinetic_energy": "S 77%, N 15%", "motion": "turns CH₂NS₂ groups"}, {"frequency_cm-1": 363, "symmetry": "B3 (∥ a)", "relative_intensity": 0, "raman_active": true, "kinetic_energy": "S 79%", "motion": "bends CH₂NS₂ groups"}, {"frequency_cm-1": 366, "symmetry": "A", "relative_intensity": null, "raman_active": true, "kinetic_energy": "S 83%", "motion": "bends CH₂NS₂ groups"}, {"frequency_cm-1": 368, "symmetry": "B1 (∥ c)", "relative_intensity": 0, "raman_active": true, "kinetic_energy": "S 80%", "motion": "bends CH₂NS₂ groups"}, {"frequency_cm-1": 376, "symmetry": "B2 (∥ b)", "relative_intensity": 0, "raman_active": true, "kinetic_energy": "S 83%", "motion": "bends CH₂NS₂ groups"}, {"frequency_cm-1": 438, "symmetry": "B2 (∥ b)", "relative_intensity": 0, "raman_active": true, "kinetic_energy": "S 43%, N 33%, H 21%", "motion": "bends CH₂NS₂ groups"}, {"frequency_cm-1": 439, "symmetry": "A", "relative_intensity": null, "raman_active": true, "kinetic_energy": "S 43%, N 34%, H 21%", "motion": "bends CH₂NS₂ groups"}, {"frequency_cm-1": 440, "symmetry": "B3 (∥ a)", "relative_intensity": 0, "raman_active": true, "kinetic_energy": "S 45%, N 31%, H 21%", "motion": "bends CH₂NS₂ groups"}, {"frequency_cm-1": 444, "symmetry": "B1 (∥ c)", "relative_intensity": 0, "raman_active": true, "kinetic_energy": "S 46%, N 32%, H 20%", "motion": "bends CH₂NS₂ groups"}, {"frequency_cm-1": 533, "symmetry": "B2 (∥ b)", "relative_intensity": 14, "raman_active": true, "kinetic_energy": "C 73%, H 16%", "motion": "bends CH₂NS₂ groups"}, {"frequency_cm-1": 533, "symmetry": "B3 (∥ a)", "relative_intensity": 1, "raman_active": true, "kinetic_energy": "C 61%, H 32%", "motion": "bends CH₂NS₂ groups"}, {"frequency_cm-1": 537, "symmetry": "B1 (∥ c)", "relative_intensity": 2, "raman_active": true, "kinetic_energy": "C 65%, H 26%", "motion": "bends CH₂NS₂ groups"}, {"frequency_cm-1": 539, "symmetry": "A", "relative_intensity": null, "raman_active": true, "kinetic_energy": "C 82%", "motion": "bends CH₂NS₂ groups"}, {"frequency_cm-1": 564, "symmetry": "A", "relative_intensity": null, "raman_active": true, "kinetic_energy": "H 81%, N 16%", "motion": "bends CH₂NS₂ groups"}, {"frequency_cm-1": 571, "symmetry": "B2 (∥ b)", "relative_intensity": 39, "raman_active": true, "kinetic_energy": "H 68%, N 20%", "motion": "bends CH₂NS₂ groups"}, {"frequency_cm-1": 578, "symmetry": "B1 (∥ c)", "relative_intensity": 0, "raman_active": true, "kinetic_energy": "H 62%, N 19%, C 18%", "motion": "bends CH₂NS₂ groups"}, {"frequency_cm-1": 586, "symmetry": "B3 (∥ a)", "relative_intensity": 7, "raman_active": true, "kinetic_energy": "H 56%, C 20%, N 19%", "motion": "bends CH₂NS₂ groups"}, {"frequency_cm-1": 609, "symmetry": "B2 (∥ b)", "relative_intensity": 2, "raman_active": true, "kinetic_energy": "S 47%, N 25%", "motion": "stretches C–S symmetrically"}, {"frequency_cm-1": 612, "symmetry": "B1 (∥ c)", "relative_intensity": 3, "raman_active": true, "kinetic_energy": "S 52%, N 26%, C 16%", "motion": "stretches C–S symmetrically"}, {"frequency_cm-1": 613, "symmetry": "B3 (∥ a)", "relative_intensity": 0, "raman_active": true, "kinetic_energy": "S 50%, N 27%, C 16%", "motion": "stretches C–S symmetrically"}, {"frequency_cm-1": 614, "symmetry": "A", "relative_intensity": null, "raman_active": true, "kinetic_energy": "S 49%, N 25%", "motion": "stretches C–S symmetrically"}, {"frequency_cm-1": 641, "symmetry": "B3 (∥ a)", "relative_intensity": 0, "raman_active": true, "kinetic_energy": "H 96%", "motion": "bends CH₂NS₂ groups"}, {"frequency_cm-1": 645, "symmetry": "B2 (∥ b)", "relative_intensity": 0, "raman_active": true, "kinetic_energy": "H 92%", "motion": "bends CH₂NS₂ groups"}, {"frequency_cm-1": 646, "symmetry": "B1 (∥ c)", "relative_intensity": 0, "raman_active": true, "kinetic_energy": "H 98%", "motion": "bends CH₂NS₂ groups"}, {"frequency_cm-1": 648, "symmetry": "A", "relative_intensity": null, "raman_active": true, "kinetic_energy": "H 92%", "motion": "bends CH₂NS₂ groups"}, {"frequency_cm-1": 808, "symmetry": "B3 (∥ a)", "relative_intensity": 38, "raman_active": true, "kinetic_energy": "C 53%, H 26%, S 17%", "motion": "stretches C–S antisymmetrically"}, {"frequency_cm-1": 817, "symmetry": "B2 (∥ b)", "relative_intensity": 1, "raman_active": true, "kinetic_energy": "C 51%, H 28%, S 17%", "motion": "stretches C–S antisymmetrically"}, {"frequency_cm-1": 821, "symmetry": "A", "relative_intensity": null, "raman_active": true, "kinetic_energy": "C 54%, H 26%, S 17%", "motion": "stretches C–S antisymmetrically"}, {"frequency_cm-1": 830, "symmetry": "B1 (∥ c)", "relative_intensity": 14, "raman_active": true, "kinetic_energy": "C 55%, H 26%, S 16%", "motion": "stretches C–S antisymmetrically"}, {"frequency_cm-1": 1178, "symmetry": "B1 (∥ c)", "relative_intensity": 4, "raman_active": true, "kinetic_energy": "H 54%, C 30%, N 15%", "motion": "bends CH₂NS₂ groups"}, {"frequency_cm-1": 1178, "symmetry": "A", "relative_intensity": null, "raman_active": true, "kinetic_energy": "H 54%, C 30%, N 16%", "motion": "bends CH₂NS₂ groups"}, {"frequency_cm-1": 1208, "symmetry": "B3 (∥ a)", "relative_intensity": 44, "raman_active": true, "kinetic_energy": "H 53%, C 31%, N 15%", "motion": "bends CH₂NS₂ groups"}, {"frequency_cm-1": 1224, "symmetry": "B2 (∥ b)", "relative_intensity": 4, "raman_active": true, "kinetic_energy": "H 51%, C 33%, N 16%", "motion": "bends CH₂NS₂ groups"}, {"frequency_cm-1": 1396, "symmetry": "B1 (∥ c)", "relative_intensity": 22, "raman_active": true, "kinetic_energy": "C 59%, N 23%, H 18%", "motion": "stretches C–N"}, {"frequency_cm-1": 1397, "symmetry": "A", "relative_intensity": null, "raman_active": true, "kinetic_energy": "C 58%, N 22%, H 20%", "motion": "stretches C–N"}, {"frequency_cm-1": 1398, "symmetry": "B2 (∥ b)", "relative_intensity": 0, "raman_active": true, "kinetic_energy": "C 59%, N 23%, H 18%", "motion": "stretches C–N"}, {"frequency_cm-1": 1405, "symmetry": "B3 (∥ a)", "relative_intensity": 5, "raman_active": true, "kinetic_energy": "C 58%, H 22%, N 20%", "motion": "stretches C–N"}, {"frequency_cm-1": 1606, "symmetry": "B1 (∥ c)", "relative_intensity": 50, "raman_active": true, "kinetic_energy": "H 77%, N 19%", "motion": "bends CH₂NS₂ groups"}, {"frequency_cm-1": 1608, "symmetry": "A", "relative_intensity": null, "raman_active": true, "kinetic_energy": "H 76%, N 20%", "motion": "bends CH₂NS₂ groups"}, {"frequency_cm-1": 1610, "symmetry": "B2 (∥ b)", "relative_intensity": 0, "raman_active": true, "kinetic_energy": "H 77%, N 19%", "motion": "bends CH₂NS₂ groups"}, {"frequency_cm-1": 1611, "symmetry": "B3 (∥ a)", "relative_intensity": 4, "raman_active": true, "kinetic_energy": "H 74%, N 21%", "motion": "bends CH₂NS₂ groups"}, {"frequency_cm-1": 3391, "symmetry": "B1 (∥ c)", "relative_intensity": 100, "raman_active": true, "kinetic_energy": "H 96%", "motion": "stretches N–H symmetrically"}, {"frequency_cm-1": 3391, "symmetry": "A", "relative_intensity": null, "raman_active": true, "kinetic_energy": "H 96%", "motion": "stretches N–H symmetrically"}, {"frequency_cm-1": 3394, "symmetry": "B2 (∥ b)", "relative_intensity": 0, "raman_active": true, "kinetic_energy": "H 96%", "motion": "stretches N–H symmetrically"}, {"frequency_cm-1": 3399, "symmetry": "B3 (∥ a)", "relative_intensity": 3, "raman_active": true, "kinetic_energy": "H 96%", "motion": "stretches N–H symmetrically"}, {"frequency_cm-1": 3523, "symmetry": "A", "relative_intensity": null, "raman_active": true, "kinetic_energy": "H 90%", "motion": "stretches N–H antisymmetrically"}, {"frequency_cm-1": 3524, "symmetry": "B3 (∥ a)", "relative_intensity": 33, "raman_active": true, "kinetic_energy": "H 90%", "motion": "stretches N–H antisymmetrically"}, {"frequency_cm-1": 3526, "symmetry": "B1 (∥ c)", "relative_intensity": 14, "raman_active": true, "kinetic_energy": "H 90%", "motion": "stretches N–H antisymmetrically"}, {"frequency_cm-1": 3528, "symmetry": "B2 (∥ b)", "relative_intensity": 20, "raman_active": true, "kinetic_energy": "H 91%", "motion": "stretches N–H antisymmetrically"}]}, "structure": {"cell": {"a": 5.922, "b": 6.651, "c": 9.5}, "sites": [["Cu", "4a", 0.0876, 0.2397, 0.1295], ["C", "4a", 0.0841, 0.0665, 0.7953], ["N", "4a", 0.0013, 0.0905, 0.6674], ["H", "4a", 0.0951, 0.0618, 0.5801], ["H", "4a", 0.1578, 0.6436, 0.846], ["S", "4a", 0.0889, 0.6066, 0.5619], ["S", "4a", 0.14, 0.0183, 0.3152]], "relaxed_in": "r²SCAN", "starting_structure": "a calculated one from the Materials Project"}, "ground_state": {"method": "r²SCAN", "program": "dft", "energy_above_hull_meV_per_atom": 93, "magnetic_order": "none"}, "notes_on_the_results": {"notes": ["The Born charges, as means over directions and each element's atoms, are 0.56 for Cu, 1.60 for C, −1.46 for N, 0.55 for H and −0.90 for S. A line's dipole needn't follow from the mean Born charges, since their principal values run from 0.27 to 0.81 for Cu, from −0.51 to 3.27 for C, from −2.64 to −0.51 for N, from 0.24 to 1.06 for H and from −1.96 to −0.08 for S."]}, "run_times": {"this_property": ["r²SCAN DFPT Γ-point phonons, permittivity and Born charges with their ground state (28 atoms, 36 k-points, further k-points of its own for the field's response): 2.1 min on 16 vCPUs (Intel Xeon)."]}}